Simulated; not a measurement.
{"subject": "Segregation of Si to the coincidence interface of Mo(110) with Si-terminated 3C-SiC(111)", "series": ["Guests at the coincidence interface of Mo(110) with Si-terminated 3C-SiC(111), in which the guest changes", "Si at the interfaces of Mo (bcc), in which the other material or the faces that meet changes"], "method": "Plane-wave PAW r²SCAN, at a cutoff of 450 eV, with no spin–orbit coupling, zero-point energy or entropy. The periodic cell has 150 sites and one guest for every 0.84 nm² of the interface, 8.2 Å from its images. Its size is fixed, and its second interface, whose atoms are held, is 13.0 Å away across the Mo. The learned potential PET-MAD proposed forms at the interface from 70 starts. r²SCAN relaxed 7 of those forms, mostly the likeliest to be lowest. The perfect crystal, in a cell of 128 sites, was searched likewise. The starts had the guest both on sites and in holes, and an atom that it replaces goes to the perfect crystal. A guest beside a vacancy wasn't tried, and a large one may lie lower there. Nor was it tried on the sites of the SiC or inside that, where it may lie lower. Relaxations ran to 0.015 eV/Å, looser than the program's default, on 5 k-points with a Gaussian smearing of 0.25 eV. Each energy is a single point on 30 k-points, at a smearing of 0.15 eV, with a search for lower electronic states, extrapolated to no smearing. In those the program solves a few k-points and interpolates to the rest, which isn't its default, and the search's trials take a coarser mesh. The other cells' meshes are about as dense. The other methods are such single points on r²SCAN's lowest structures, scaled to their own volume of Mo: PBEsol (390 eV, lengths × 0.9932) and RPBE (390 eV, lengths × 1.008). Neighbours are an element's atoms up to 1.25 times as far as its nearest. A segregation energy is a form's energy less that of the guest's lowest form in the perfect crystal, so a negative one means that the interface binds it. Whether the guest would dissolve or precipitate isn't tested.", "known_errors": "In our tests on 6 cases at interfaces, twice the area moved the lowest segregation energy by 0.04 eV on average (8% of the mean size, and at most 0.11 eV), and the change in the work of separation by 0.07 eV on average (8% of the mean size, and at most 0.18 eV). Harder searches on other potentials found a form over 0.05 eV lower, in the bulk or at the interface, in none of 20 random cases, and on the faces in 4 of 20. None of those tests had a compound wire or SiO2. ", "lab_check": "Too few measurements could be compared to pass or fail our segregation energies at interfaces. Against the only one, a loosely measured enthalpy at Al's interface with Al₂O₃, r²SCAN bound the guest too weakly, by 57% of the measured size.", "clean_interface": {"method": "r²SCAN", "surface_cells_of_wire_and_partner": [6, 5], "angle_between_their_shortest_lattice_vectors_deg": 19.5, "wire_strain_percent": 0, "partner_principal_strains_percent": [2.3, 0.2], "wire_thickness_A": 13.0, "partner_thickness_A": 10.2, "wire_atoms_in_a_full_layer": 12, "wire_atoms_added_at_the_interface": -2, "wires_outer_layers": [{"atoms": 10, "spacing_from_the_partners_first_layer_A": 1.9}], "pairs_across_the_interface": {"Mo-C": {"shortest_A": 2.52, "within_2.76_A": {"pairs_per_nm2": 11.9, "mean_A": 2.53}}, "Mo-Si": {"shortest_A": 2.52, "within_3.18_A": {"pairs_per_nm2": 35.6, "mean_A": 2.62}}}, "work_of_separation_J_m2": 4.15, "parted_face": "The faces keep the interface's own arrangement or number of atoms, so they aren't both perfect.", "work_of_adhesion_against_a_perfect_face_J_m2": 3.71, "work_of_parting_one_layer_within_the_wire_J_m2": 5.89, "found_by": "learned potentials' searches over translations and the number of the wire's atoms, with the lowest forms relaxed in r²SCAN. The orientation and termination were chosen, and the interface was kept sharp."}, "in_the_perfect_crystal": [{"form": "in place of Mo", "r²SCAN": {"site_without_the_guest": {"neighbours": "14 Mo at a mean 2.91 Å", "Voronoi_volume_A3": 15.6}, "guest_to_neighbours_A": {"Mo": [2.74, 2.74, 2.74, 2.74, 2.74, 2.74, 2.74, 2.74, 3.11, 3.11, 3.11, 3.11, 3.11, 3.11]}, "guest_Voronoi_volume_A3": 15.6, "largest_move_of_the_host_A": 0.04, "guest_Bader_charge_e": -0.56, "guest_Hirshfeld_moment_muB": 0.0}, "PBEsol": {"guest_Hirshfeld_moment_muB": 0.0}, "RPBE": {"guest_Hirshfeld_moment_muB": 0.0}}], "at_the_interface": [{"form": "in place of Mo, 3.2 Å from the plane", "such_places_per_nm2": 2.37, "r²SCAN": {"site_without_the_guest": {"neighbours": "7 Mo at a mean 2.69 Å", "Voronoi_volume_A3": 16.3}, "guest_off_that_site_A": 0.34, "guest_to_neighbours_A": {"Mo": [2.44, 2.53, 2.56, 2.68, 2.72, 2.73, 2.74, 2.92, 2.93]}, "guest_Voronoi_volume_A3": 15.1, "largest_move_of_the_host_A": 0.26, "guest_Bader_charge_e": -0.56, "guest_Hirshfeld_moment_muB": 0.0, "segregation_energy_eV": -0.46}, "PBEsol": {"guest_Hirshfeld_moment_muB": 0.0}, "RPBE": {"guest_Hirshfeld_moment_muB": 0.0}}, {"form": "in place of Mo, 3.2 Å from the plane", "such_places_per_nm2": 2.37, "r²SCAN": {"site_without_the_guest": {"neighbours": "7 Mo at a mean 2.70 Å", "Voronoi_volume_A3": 16.1}, "guest_off_that_site_A": 0.34, "guest_to_neighbours_A": {"Mo": [2.46, 2.56, 2.58, 2.69, 2.73, 2.74, 2.75, 2.95, 2.96]}, "guest_Voronoi_volume_A3": 15.4, "largest_move_of_the_host_A": 0.28, "guest_Bader_charge_e": -0.56, "guest_Hirshfeld_moment_muB": 0.0, "segregation_energy_eV": -0.23}}, {"form": "in place of Mo, 3.1 Å from the plane", "such_places_per_nm2": 2.37, "r²SCAN": {"site_without_the_guest": {"neighbours": "13 Mo at a mean 2.90 Å", "Voronoi_volume_A3": 16.0}, "guest_to_neighbours_A": {"Mo": [2.66, 2.66, 2.71, 2.71, 2.74, 2.77, 2.81, 2.83, 2.87, 2.87, 3.09, 3.2]}, "guest_Voronoi_volume_A3": 15.5, "largest_move_of_the_host_A": 0.14, "guest_Bader_charge_e": -0.57, "guest_Hirshfeld_moment_muB": 0.0, "segregation_energy_eV": -0.1}}, {"form": "in place of Mo, 3.2 Å from the plane (the tightest site)", "such_places_per_nm2": 2.37, "r²SCAN": {"site_without_the_guest": {"neighbours": "13 Mo at a mean 2.90 Å", "Voronoi_volume_A3": 15.9}, "guest_to_neighbours_A": {"Mo": [2.58, 2.66, 2.67, 2.67, 2.74, 2.78, 2.78, 2.85, 3.03, 3.06, 3.08, 3.21]}, "guest_Voronoi_volume_A3": 15.6, "largest_move_of_the_host_A": 0.08, "guest_Bader_charge_e": -0.56, "guest_Hirshfeld_moment_muB": 0.0, "segregation_energy_eV": -0.06}}, {"form": "in place of Mo, 3.2 Å from the plane", "such_places_per_nm2": 2.37, "r²SCAN": {"site_without_the_guest": {"neighbours": "13 Mo at a mean 2.89 Å", "Voronoi_volume_A3": 15.9}, "guest_to_neighbours_A": {"Mo": [2.59, 2.65, 2.69, 2.71, 2.73, 2.79, 2.8, 2.9, 2.94, 3.03, 3.06, 3.21]}, "guest_Voronoi_volume_A3": 15.6, "largest_move_of_the_host_A": 0.15, "guest_Bader_charge_e": -0.57, "guest_Hirshfeld_moment_muB": 0.0, "segregation_energy_eV": -0.04}}, {"form": "in place of Mo, 1.3 Å from the plane (the roomiest site)", "such_places_per_nm2": 2.37, "r²SCAN": {"site_without_the_guest": {"neighbours": "1 C at a mean 2.52 Å, 3 Si at a mean 2.62 Å and 8 Mo at a mean 3.00 Å", "Voronoi_volume_A3": 16.7}, "guest_off_that_site_A": 0.94, "guest_to_neighbours_A": {"Mo": [2.48, 2.51, 2.56, 2.58, 2.68, 2.73], "Si": [2.5], "C": [3.08, 3.64]}, "guest_Voronoi_volume_A3": 16.1, "largest_move_of_the_host_A": 0.27, "guest_Bader_charge_e": -0.41, "guest_Hirshfeld_moment_muB": 0.0, "segregation_energy_eV": 0.4}}], "lowest_form": {"segregation_energy_eV": {"r²SCAN": -0.46, "PBEsol": -0.44, "RPBE": -0.45}, "agreement": "The methods agree on the sign. In r²SCAN, PBEsol and RPBE the interface binds the guest. They span 0.02 eV, or 4% of the largest."}, "cohesion": {"method": "The cell is parted between its two materials by 13 Å of vacuum, with a dipole correction, and relaxed. The change in the work of separation is the guest's energy on the faces less that in its lowest form at the interface (Rice and Wang's measure), so a positive one strengthens it and a negative one embrittles it. This is ideal brittle parting, with no plasticity, and it matters only as far as the guest gathers there. r²SCAN relaxed 7 of the potential's forms on the faces. Some places that would also draw an added Mo atom out of the perfect crystal aren't counted for an added guest. The two materials stay joined at the cell's second interface.", "lab_check": "This sort missed its lab check, of the sign of a guest's effect on adhesion. With the guest in the lowest form that counted on either face, r²SCAN (in some cases r²SCAN+rVV10) had the right sign in 12 of 13 cases where it lowers a measured adhesion, and in 6 of 11 where it raises one (3 of 11 before we found values on oxides' faces unsound, and stopped counting them). With the guest kept on the wire's face those were 9 of 13 and 9 of 11. Most of the measurements are loose, and a bare face can be far more reactive than a real one.", "doubts": ["Some of these results are doubtful; see the notes after them."], "with_the_guest_on_the_face_of_the_wire": {"form": "in place of Mo, in the outermost plane of the face of Mo", "r²SCAN": {"site_without_the_guest": {"neighbours": "9 Mo at a mean 2.83 Å"}, "guest_to_neighbours_A": {"Mo": [2.64, 2.66, 2.67, 2.73, 2.74, 2.77, 2.95, 3.01, 3.07]}, "largest_move_of_the_host_A": 0.11, "guest_Bader_charge_e": -0.66, "guest_Hirshfeld_moment_muB": 0.0, "change_in_work_function_eV": -0.12, "segregation_energy_eV": -1.55}, "PBEsol": {"guest_Hirshfeld_moment_muB": 0.0}, "RPBE": {"guest_Hirshfeld_moment_muB": 0.0}, "change_in_work_of_separation_eV_per_guest": {"r²SCAN": -1.09, "PBEsol": -0.98, "RPBE": -1.0}, "at_this_coverage": {"r²SCAN": {"J_m2": -0.21, "percent_of_the_clean_work": -5.0}}, "agreement": "The methods agree on the sign. In r²SCAN, PBEsol and RPBE it lowers the work of separation of the interface. They span 0.11 eV, or 10% of the largest."}, "with_the_guest_on_the_face_of_the_other_material": {"form": "added, 1.6 Å beyond the outermost plane of the face of SiC", "r²SCAN": {"guest_to_neighbours_A": {"Si": [2.41, 2.41, 2.42], "C": [2.44]}, "largest_move_of_the_host_A": 0.19, "guest_Bader_charge_e": 0.13, "guest_Hirshfeld_moment_muB": 0.31, "change_in_work_function_eV": -0.42, "segregation_energy_eV": -0.38}, "PBEsol": {"guest_Hirshfeld_moment_muB": 0.2}, "RPBE": {"guest_Hirshfeld_moment_muB": 0.25}, "change_in_work_of_separation_eV_per_guest": {"r²SCAN": 0.08, "PBEsol": -0.17, "RPBE": -0.24}, "at_this_coverage": {"r²SCAN": {"J_m2": 0.02, "percent_of_the_clean_work": 0.4}}, "agreement": "The methods disagree on the sign. In PBEsol and RPBE it lowers the work of this parting, which isn't the easiest. In r²SCAN it raises the work of this parting, which isn't the easiest. They span 0.32 eV, or 133% of the largest."}, "notes_on_the_results": {"doubts": ["In r²SCAN, PBEsol and RPBE, on the faces, the cell without the guest is magnetic, and the guest can change its moments."]}}, "structure": {"about": "The lowest form at the interface, relaxed in r²SCAN, in Å, from the guest outwards. The interface is normal to z.", "cell": [[-2.729, 7.718, 0.0], [-10.914, 0.0, 0.0], [0.109, -0.55, 23.147]], "atoms": "Si 0.00 0.00 0.00; Mo 0.45 -0.35 2.37; Mo -0.94 -1.27 -1.98; Mo 0.90 1.34 -1.98; Mo 2.67 0.00 0.29; Mo 0.97 -2.52 0.29; Mo -0.91 2.55 0.37; Mo -2.72 -0.01 0.38; Mo 1.81 -1.26 -1.93; Mo -1.82 1.30 -1.89; Mo -1.72 -2.60 0.34; Mo 1.81 2.56 0.35; Mo -2.30 1.34 2.56; Mo 0.37 2.94 2.57; Mo -2.52 -1.81 2.58; Mo -0.03 0.04 -4.16; Mo 2.91 -1.76 2.53; Mo 0.26 -3.41 2.52; Mo 3.22 1.30 2.52; Mo 3.61 1.34 -1.94; Mo -3.65 -1.26 -1.92; Mo -0.01 3.88 -1.92; Mo -3.61 2.58 0.36; Mo 3.70 -2.63 0.32; Si -0.53 1.27 4.41; Si -0.55 -1.79 4.39; Si 2.16 -0.26 4.41; Mo 0.89 -2.53 -4.15; Mo 2.70 0.05 -4.16; Mo -2.77 0.04 -4.15; Mo -0.94 2.62 -4.17; C 0.37 -0.26 5.05; Mo 4.53 -1.25 -1.94; Mo -2.72 3.87 -1.93; Mo -4.56 1.33 -1.93; Mo 2.73 3.89 -1.93; Mo -4.50 -2.48 0.33; Mo -1.84 -2.54 -4.16; Mo 4.52 2.62 0.34; Mo 1.79 2.62 -4.17; Mo 5.35 0.08 0.25; Mo -4.86 -0.41 2.52; Si -3.27 -0.26 4.47; Si 2.18 2.81 4.44; C -2.35 1.28 5.05; C 0.37 2.81 5.05; C -2.35 -1.82 5.06; Si 2.16 -3.35 4.44; C 3.10 1.26 5.03; Mo 3.61 -2.53 -4.15; C 0.36 -3.35 5.04; Mo -3.66 2.60 -4.14; C 3.08 -1.80 5.04; Si -3.29 2.82 4.44; Mo -5.09 2.89 2.54; Si -3.30 -3.36 4.44; Mo -0.97 -1.25 -6.37; Mo 0.89 1.36 -6.41; Mo 4.52 2.62 -4.16; Mo 1.79 -1.23 -6.37; Si 4.93 1.26 4.42; Mo -1.85 1.34 -6.37; Mo 5.43 0.04 -4.13; Si 4.89 -1.81 4.41; Si 0.40 -0.28 6.94; Mo -5.47 3.89 -1.92; Mo 5.71 -3.43 2.52; C -5.09 -0.28 5.06; Si -2.33 1.26 6.94; Mo 3.61 1.34 -6.37; Mo -3.67 -1.23 -6.36; Mo -0.06 3.92 -6.38; Si 0.39 2.80 6.94; Si -2.32 -1.83 6.94; C -1.41 -0.28 7.54; C -5.09 2.81 5.05; Si 3.12 1.26 6.93; Si 0.39 -3.37 6.94; C 1.31 1.26 7.54; Si 3.13 -1.83 6.94; C 1.32 -1.83 7.54; Mo 4.49 -1.24 -6.37; Mo 2.67 3.91 -6.42; Mo 6.34 -2.52 -4.14; Mo -4.57 1.35 -6.40; Mo -2.79 3.90 -6.41; C -1.42 2.80 7.55; C -1.41 -3.38 7.54; C 5.81 -3.36 5.05; Mo 0.01 0.07 -8.55; C 4.05 -0.28 7.54; Si -5.06 -0.29 6.95; C -4.14 1.25 7.55; C -4.13 -1.84 7.55; Mo 0.78 -2.51 -8.55; C 4.04 2.80 7.55; Mo -2.68 0.08 -8.62; Si -5.06 2.80 6.95; Mo -0.95 2.64 -8.60; Mo 2.78 0.08 -8.62; Mo 1.75 2.63 -8.55; C 4.04 -3.38 7.54; Mo -1.97 -2.50 -8.65; Mo -5.51 3.92 -6.38; Si -1.38 -0.30 9.44; Si 1.33 1.25 9.46; Mo 3.48 -2.50 -8.65; Si 5.85 -3.37 6.94; Mo -3.71 2.63 -8.55; Si 1.34 -1.85 9.45; Si -1.39 2.79 9.46; Mo 4.51 2.64 -8.60; Si -1.39 -3.39 9.45; Mo -5.45 0.07 -8.55; C -0.48 1.26 10.08; C -0.48 -1.85 10.02; Si 4.07 -0.30 9.44; C 2.27 -0.30 10.05; Si -4.12 1.25 9.46; Si -4.12 -1.85 9.45; C -3.18 -0.30 10.05; Si 4.06 2.79 9.46; C 2.25 2.78 10.07; C 0.36 0.21 -10.69; Si 4.07 -3.39 9.44; C 2.27 -3.39 10.07; C -2.39 1.78 -10.45; Mo 6.23 -2.51 -8.55; C -2.35 -1.29 -10.57; C -3.21 2.78 10.08; C 0.38 3.33 -10.47; C 3.07 1.78 -10.45; C 0.36 -2.83 -10.67; C -3.18 -3.39 10.07; C 3.11 -1.29 -10.57; Si -0.55 1.76 -11.15; C 4.97 1.26 10.08; Si -0.55 -1.30 -11.23; C 4.98 -1.85 10.02; Si 2.14 0.23 -11.21; Si -3.31 0.23 -11.21; Si 2.16 -2.83 -11.16; C -5.10 0.21 -10.69; Si 2.18 3.34 -11.16; Si -3.29 -2.83 -11.16; Si -3.28 3.34 -11.16; C -5.08 3.33 -10.47; Si 4.90 -1.30 -11.23; C 5.82 -2.83 -10.67; Si -6.00 1.76 -11.15"}, "run_times": ["relaxations with the learned potential PET-MAD, which propose the guest's sites, 3 runs (128 to 150 atoms): 60 to 282 s each on 16 vCPUs (AMD EPYC, Intel Xeon).", "r²SCAN relaxation, 14 runs (128 to 151 atoms): 150 to 641 s each on 8 vCPUs (AMD EPYC, Intel Xeon).", "r²SCAN single point, with a search for lower electronic states, in the DFT code, 8 runs (128 to 150 atoms): 340 to 830 s each on 16 vCPUs (AMD EPYC).", "r²SCAN single point, with a search for lower electronic states, in the DFT code, 9 runs (128 to 151 atoms): 38 to 108 s each on one H200.", "PBEsol stresses of the perfect crystal, for its lattice, in the DFT code (1 atoms): 5 s on 16 vCPUs (AMD EPYC).", "PBEsol single point, with a search for lower electronic states, in the DFT code (128 atoms): 288 s on 16 vCPUs (AMD EPYC).", "PBEsol single point, with a search for lower electronic states, in the DFT code, 7 runs (128 to 151 atoms): 17 to 75 s each on one H200.", "RPBE stresses of the perfect crystal, for its lattice, in the DFT code (1 atoms): 4 s on 16 vCPUs (AMD EPYC).", "RPBE single point, with a search for lower electronic states, in the DFT code (128 atoms): 194 s on 16 vCPUs (Intel Xeon).", "RPBE single point, with a search for lower electronic states, in the DFT code, 7 runs (128 to 151 atoms): 18 to 63 s each on one H200.", "r²SCAN relaxation, 11 runs (150 to 151 atoms): 17 to 28 s each on one H200.", "r²SCAN relaxation, 2 runs (150 to 151 atoms): 369 to 434 s each on 16 vCPUs (AMD EPYC)."]}